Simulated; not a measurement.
{"formula": "NiPd5Au6", "space_group": "Immm", "property": "Mössbauer parameters", "of": {"nucleus": "197Au"}, "method": {"name": "r²SCAN", "program": "dft", "known_error": "Those of linear gold(I) were 11 to 38% too small, and those of square-planar gold(III) up to 1.9 mm/s off, most of all where the measured one is near zero. These runs use the DFT code's usual PAW data, as the ground state did."}, "notes": ["The hyperfine field rests on the calculated magnetic order, leaves out its orbital and dipolar parts, which can be as large, and isn't given as a value. It has hardly been tested at this nucleus, and may be several times off.", "Spin–orbit coupling is left out, which can move the gradients at and beside Au. In our tests it moved some heavy elements' by next to nothing, and Bi's in Bi₂Se₃ by over half.", "The gradients are those of the magnetic state, whose order, uneven filling of the orbitals or slight distortion can give a site a gradient or an asymmetry that the structure's symmetry forbids.", "The remaining notes are on the crystal's structure and ground state.", "r²SCAN can give a metal moments that are too large, or that the real one lacks, and can choose the wrong order."], "caution": "The crystal's structure or ground state is in some doubt; see the notes after the results.", "structure": {"cell": {"a": 4.001, "b": 7.896, "c": 12.089}, "sites": [["Ni", "2a", 0, 0, 0], ["Pd", "2d", 0.5, 0, 0.5], ["Pd", "4i", 0, 0, 0.3327], ["Pd", "4j", 0.5, 0, 0.1617], ["Au", "4h", 0, 0.253, 0.5], ["Au", "8l", 0, 0.2486, 0.1657]], "relaxed_in": "r²SCAN", "starting_structure": "a calculated one from the Alexandria database"}, "values": {"sites": {"Au1": {"isomer_shift_mm_per_s": null, "quadrupole_splitting_mm_per_s": 0.38, "Vzz_1e21_V_per_m2": 3.26, "asymmetry": 0.79, "Vzz_axis": "along a", "contact_hyperfine_field_T": null}, "Au2": {"isomer_shift_mm_per_s": null, "quadrupole_splitting_mm_per_s": 0.4, "Vzz_1e21_V_per_m2": 3.71, "asymmetry": 0.29, "Vzz_axis": "towards a neighbouring Pd", "contact_hyperfine_field_T": null}}}, "ground_state": {"method": "r²SCAN", "program": "dft", "energy_above_hull_meV_per_atom": 42, "magnetic_order": "antiferromagnetic"}, "notes_on_the_results": {"notes": ["The parameters are for atoms at rest. Velocities are for the γ ray of 77.3 keV. The splitting has the sign of eQVzz, for the ground level's tabulated quadrupole moment Q of +547 mb (Stone, IAEA, INDC(NDS)-0833, 2021). A site's number counts its element's sites in the structure's order.", "At Au1 the isomer shift comes out as +0.62 mm/s.", "At Au1 the calculation gives a contact hyperfine field of size 5.2 T.", "At Au2 the isomer shift comes out as +0.48 mm/s.", "At Au2 the calculation gives a contact hyperfine field of size 1.5 T.", "The isomer shift is against a source in Pt, from the density at the nucleus by a straight line that is fitted to the measured shifts of 12 sites. It misses those by nearly a fifth of their range, so the shift isn't given as a value.", "The remaining notes are on the crystal's structure and ground state.", "In its magnetic order, a distortion shifts atoms by up to 0.01 Å, which is averaged out in the structure that is given."]}, "run_times": {"this_property": ["r²SCAN single point with electric field gradients (24 atoms, 504 k-points, spin-polarised): 11 min on 16 vCPUs (Intel Xeon).", "r²SCAN single point with electric field gradients on a coarser k-mesh as a check (24 atoms, 240 k-points, spin-polarised): 13 min on 16 vCPUs (Intel Xeon).", "Together these used 6.6 vCPU-hours."]}}